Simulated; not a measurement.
{"formula": "Er2MgGe2", "space_group": "P4/mbm", "property": "band gap", "method": {"name": "HSE06, without phonons or spin–orbit coupling", "program": "our DFT code", "known_error": "In our tests HSE06 closed several narrow gaps, of up to 0.3 eV, and an optical one of 0.75 eV. A zero can also be false where the real crystal has a lower symmetry."}, "notes": ["The remaining notes are on the crystal's structure and ground state.", "Er is calculated as trivalent, with its 4f electrons held in the core, so their moment and levels are left out. Its PAW file is pslibrary's, regenerated with an added f projector that was set by agreement with VASP."], "values": {"band_gap_eV": 0.0}, "structure": {"cell": {"a": 7.178, "c": 4.188}, "sites": [["Er", "4g", 0.1775, 0.6775, 0], ["Mg", "2b", 0, 0, 0.5], ["Ge", "4h", 0.3763, 0.8763, 0.5]], "relaxed_in": "r²SCAN", "starting_structure": "a calculated one from the Materials Project"}, "ground_state": {"method": "r²SCAN", "program": "our DFT code", "energy_above_hull_meV_per_atom": 0, "band_gap_eV": 0.0, "magnetic_order_without_4f_moments": "none"}, "run_times": {"this_property": ["Our DFT code, HSE06 single point with band energies (10 atoms, 64 k-points, bands at 5 k-points): 2.0 min on 16 vCPUs (AMD EPYC)."]}}